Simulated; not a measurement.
{"formula": "SrSbO2I", "space_group": "Cmcm", "property": "band gap", "method": {"name": "HSE06, without phonons or spin–orbit coupling, but for the values that name the coupling", "program": "dft", "known_error": "In our tests on 31 oxides and halides of Zn, Cd, Ga, In, Ge, Sn or Sb, HSE06's gap was nearly always narrower than the measured one, by 0.55 eV on average."}, "notes": ["HSE06's band edges were sought on its k-mesh, at points where the ground state's bands lie at or near their edges, and where its own levels pointed to a narrower gap. So a place that symmetry doesn't fix is usually taken from those bands, and is only rough.", "The change that spin–orbit coupling makes to the gap is from HSE06 made self-consistent with it.", "Coordinates of k are in the reciprocal axes of the conventional cell."], "structure": {"cell": {"a": 5.836, "b": 13.739, "c": 5.579}, "sites": [["Sr", "4c", 0, 0.1002, 0.25], ["Sb", "4c", 0, 0.4333, 0.25], ["O", "8e", 0.2792, 0, 0], ["I", "4c", 0, 0.7557, 0.25]], "relaxed_in": "r²SCAN", "starting_structure": "a calculated one, made by putting other elements into a structure from the Materials Project or the Crystallography Open Database and relaxing it with the learned potential PET-OMat"}, "values": {"band_gap_eV": 3.59, "gap_type": "indirect", "valence_top_at": "near k = (0.58, 0.01, 0)", "conduction_bottom_at": "near k = (0.22, 0, 0)", "least_direct_gap_eV": 3.9, "least_direct_gap_at": "near k = (0.37, 0, 0)", "band_gap_with_spin_orbit_eV": 3.55, "least_direct_gap_with_spin_orbit_eV": 3.86}, "ground_state": {"method": "r²SCAN", "program": "dft", "energy_above_hull_meV_per_atom": 0, "band_gap_eV": 3.06, "band_gap_with_spin_orbit_eV": 3.02, "magnetic_order": "none"}, "run_times": {"this_property": ["HSE06 single point with band energies, 2 runs (10 atoms): 10 s (3×3×3 k-mesh, bands at 3 k-points) and 14 s (32 k-points, bands at 5 k-points) on 16 vCPUs (AMD EPYC).", "HSE06+SOC single point with band energies (10 atoms, 3×3×3 k-mesh, bands at 3 k-points): 75 s on 16 vCPUs (AMD EPYC).", "Together these used 26 vCPU-minutes."]}}